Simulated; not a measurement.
{"formula": "S4I2O15", "space_group": "P1", "property": "Seebeck coefficient against doping and temperature", "of": {"carriers": "holes"}, "method": {"name": "Boltzmann equation at a constant relaxation time, on r²SCAN's bands with spin–orbit coupling and without rVV10", "program": "The DFT code and BoltzTraP2 26.3.1", "known_error": "In our only tests with gaps over 1 eV in r²SCAN, on three oxides and TiCoSb, whose gaps reach 2.2 eV, it fell short of all 14 measured coefficients, typically by a third. Our checks add no k-points between the lines that a note describes, so a value can occasionally be off by several times what they show, above all where many bands cross near an edge, as in a supercell."}, "notes": ["Each mass is that of one parabolic band with as many holes and the same conductivity or Seebeck coefficient.", "The values without an axis are for grains of all orientations side by side. In so low a symmetry the axes are the conductivity's principal ones, which are found anew at each doping and temperature.", "While one sign of carrier conducts, the coefficient depends on how the relaxation time changes with energy, and not on its length. The second set of values has scattering in proportion to the density of states, which in doped crystals missed measurements by more, nearly always falling short, and sometimes had the wrong sign.", "The highest power factor is sought among the dopings of 10¹⁷ to 10²¹ per cm³ that give the coefficient the carriers' own sign, and leave the Fermi level within 0.5 eV of the gap.", "Doping only moves the Fermi level in the static crystal's bands, which is crude at 10²¹ per cm³. Phonon drag and polarons are left out, and whether the crystal can be so doped or so heated isn't calculated.", "The remaining notes are on the crystal's structure and ground state.", "The gap in r²SCAN+rVV10 is typically 20 to 30% too narrow, by our tests."], "caution": "Some of these results are doubtful; see the notes after them.", "structure": {"cell": {"a": 5.309, "b": 6.693, "c": 8.983, "alpha": 96.04, "beta": 94.38, "gamma": 109.51}, "sites": [["S", "1a", 0, 0, 0], ["S", "1a", 0.162, 0.5359, 0.6264], ["S", "1a", 0.5729, 0.0429, 0.402], ["S", "1a", 0.815, 0.558, 0.046], ["I", "1a", 0.2999, 0.0287, 0.7165], ["I", "1a", 0.4944, 0.5532, 0.3293], ["O", "1a", 0.0551, 0.0684, 0.1579], ["O", "1a", 0.0734, 0.5507, 0.0235], ["O", "1a", 0.1487, 0.5391, 0.4578], ["O", "1a", 0.2467, 0.9646, 0.9402], ["O", "1a", 0.2985, 0.3954, 0.6731], ["O", "1a", 0.3236, 0.0275, 0.4791], ["O", "1a", 0.3864, 0.7648, 0.696], ["O", "1a", 0.4686, 0.8293, 0.2814], ["O", "1a", 0.5711, 0.3879, -0.0082], ["O", "1a", 0.6168, 0.2099, 0.3071], ["O", "1a", 0.7731, 0.7573, 0.9732], ["O", "1a", 0.7922, 0.0402, 0.5029], ["O", "1a", 0.8282, 0.6293, 0.2189], ["O", "1a", 0.8826, 0.1057, 0.9005], ["O", "1a", 0.9072, 0.5212, 0.674]], "relaxed_in": "r²SCAN+rVV10", "starting_structure": "a calculated one from the Materials Project"}, "values": {"net_doping_per_cm3": [1e+18, 1e+19, 1e+20, 1e+21], "seebeck_coefficient_microvolt_per_K": {"300 K": [648, 450, 255, 79], "600 K": [714, 516, 318, 119], "900 K": [744, 546, 347, 146]}, "seebeck_coefficient_with_scattering_by_density_of_states_microvolt_per_K": {"300 K": [588, 390, 195, 19], "600 K": [670, 472, 274, 79], "900 K": [713, 515, 316, 120]}, "seebeck_coefficient_by_axis_microvolt_per_K": {"best conducting": {"300 K": [659, 461, 268, 97], "600 K": [725, 527, 329, 128], "900 K": [748, 549, 350, 146]}, "second": {"300 K": [639, 441, 244, 73], "600 K": [709, 511, 313, 118], "900 K": [745, 546, 348, 149]}, "third": {"300 K": [641, 443, 246, 44], "600 K": [696, 497, 298, 92], "900 K": [734, 535, 337, 139]}}, "conductivity_over_relaxation_time_1e18_per_ohm_m_s": {"300 K": [0.0052, 0.052, 0.49, 3.2], "600 K": [0.0027, 0.027, 0.26, 2.0], "900 K": [0.0017, 0.017, 0.17, 1.4]}, "conductivity_over_relaxation_time_by_axis_1e18_per_ohm_m_s": {"best conducting": {"300 K": [0.0067, 0.067, 0.65, 4.8], "600 K": [0.0039, 0.039, 0.38, 3.0], "900 K": [0.0026, 0.026, 0.25, 2.1]}, "second": {"300 K": [0.0052, 0.052, 0.49, 3.0], "600 K": [0.0025, 0.025, 0.24, 1.8], "900 K": [0.0016, 0.016, 0.16, 1.3]}, "third": {"300 K": [0.0036, 0.036, 0.34, 1.9], "600 K": [0.0017, 0.017, 0.16, 1.1], "900 K": [0.00099, 0.0099, 0.096, 0.73]}}, "fermi_level_below_the_valence_band_top_eV": {"300 K": [-0.14, -0.08, -0.01, 0.07], "600 K": [-0.34, -0.22, -0.1, 0.03], "900 K": [-0.56, -0.38, -0.2, -0.01]}, "conductivity_mass_in_electron_masses": {"300 K": [5.4, 5.5, 5.7, 8.8], "600 K": [11, 11, 11, 14], "900 K": [16, 16, 17, 21]}, "seebeck_mass_in_electron_masses": {"300 K": [3.3, 3.3, 3.3, 2.8], "600 K": [2.8, 2.8, 2.7, 2.2], "900 K": [2.3, 2.3, 2.3, 2.0]}, "highest_power_factor_over_relaxation_time_1e10_W_per_m_K2_s": {"300 K": 3.7, "600 K": 3.7, "900 K": 3.3}, "doping_at_that_power_factor_per_cm3": {"300 K": 3e+20, "600 K": 4e+20, "900 K": 5e+20}, "seebeck_coefficient_at_that_power_factor_microvolt_per_K": {"300 K": 181, "600 K": 199, "900 K": 200}, "gap_of_these_bands_eV": 2.71}, "ground_state": {"method": "r²SCAN+rVV10", "program": "dft", "energy_above_hull_meV_per_atom": 0, "magnetic_order": "none"}, "notes_on_the_results": {"notes": ["The holes are so heavy that they may hop rather than move in bands, which the calculation assumes.", "The bands have a gap of 2.71 eV, against a gap of 2.71 eV without spin–orbit coupling.", "Within 0.3 eV of their top, the valence bands have maxima at the zone-boundary point k = (0.5, 0, 0) (one valley). Here k is in the reciprocal axes of the conventional cell. Valleys with a barrier of under 15 meV between them count as one. Where two bands cross, the interpolation can make the crossing look like a valley.", "The sums count the calculated bands' states within 1.2 eV of the band edges, with BoltzTraP2's limit on the Fermi function's argument (fd._FD_XMAX) set to 60. For the second set, our script finds the mean squared velocity at each energy in bins of 0.005 meV, on up to eight randomly shifted k-meshes.", "BoltzTraP2 interpolated the bands from 2,011 k-points that symmetry leaves distinct, and misses further points near the edges by about 1 meV. The crystal's lattice planes lie up to 8.9 Å apart, so each k-point near a band edge was put on a line of 16 across the zone, at right angles to those planes. As a check, the sums were repeated with lines of half as many, and with a Fourier series that is smoother from one line to the next, each time with other random shifts. That changes the given tables of Seebeck coefficients and conductivities by 1% or less, with a coefficient's size taken as at least 86 μV/K and at most 500."]}, "run_times": {"this_property": ["r²SCAN single point (21 atoms, 40 k-points): 27 s on 4 vCPUs (AMD EPYC).", "r²SCAN single point (21 atoms, 140 k-points): 22 s on 16 vCPUs (AMD EPYC).", "r²SCAN single point with band energies, 2 runs (21 atoms, 40 k-points): 13 s (bands at 29 k-points) and 17 s (bands at 102 k-points) on 16 vCPUs (AMD EPYC).", "r²SCAN+SOC single point with band energies, 4 runs (21 atoms, 40 k-points): from 60 s (bands at 133 k-points) to 2.6 min (bands at 245 k-points) on 16 vCPUs, summing to 6.5 min.", "r²SCAN+SOC single point with band energies, 6 runs (21 atoms, 40 k-points): from 3.8 min to 9.0 min (both of those: bands at 246 k-points) on 16 vCPUs (Intel Xeon), summing to 37 min.", "BoltzTraP2, band interpolation and Boltzmann transport, 3 runs (21 atoms, 24 bands): from 36 s (1,007 irreducible k-points) to 53 s (2,011 irreducible k-points) on 4 vCPUs (AMD EPYC), summing to 2.3 min.", "BoltzTraP2, band interpolation and search for valleys (21 atoms, 24 bands, 542 irreducible k-points): 7 s on 4 vCPUs (AMD EPYC).", "Together these used 12 vCPU-hours."]}}